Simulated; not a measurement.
{"formula": "C14H12BrNO4", "space_group": "C2", "property": "band gap", "method": {"name": "HSE06, without phonons or spin–orbit coupling, but for the values that name the coupling", "program": "dft", "known_error": "In our tests on crystals of molecules or rare-gas atoms, HSE06's gap was 2 to 4.6 eV narrower than our G₀W₀'s and 3.8 narrower than one measured band gap, though 0.3 above one edge of absorption."}, "structure": {"cell": {"a": 12.641, "b": 7.541, "c": 14.251, "beta": 105.61}, "sites": [["C", "4c", 0.002, 0.0102, 0.227], ["C", "4c", 0.0253, 0.7519, 0.8749], ["C", "4c", 0.0303, 0.6496, 0.204], ["C", "4c", 0.0388, 0.9331, 0.8638], ["C", "4c", 0.0572, 0.9086, 0.307], ["C", "4c", 0.0724, 0.7265, 0.2953], ["C", "4c", 0.1026, 1, 0.4017], ["C", "4c", 0.1298, 0.6071, 0.3783], ["C", "4c", 0.17, 0.4601, 0.6831], ["C", "4c", 0.1795, 0.6405, 0.6688], ["C", "4c", 0.2104, 0.3837, 0.7744], ["C", "4c", 0.2295, 0.1702, 0.162], ["C", "4c", 0.2306, 0.7476, 0.7472], ["C", "4c", 0.2386, 0.9899, 0.1468], ["H", "4c", 0.0059, 0.1517, 0.7629], ["H", "4c", 0.041, 0.5084, 0.1949], ["H", "4c", 0.0586, 0.6897, 0.9454], ["H", "4c", 0.048, 0.2913, 0.6032], ["H", "4c", 0.0801, 1.0143, 0.9255], ["H", "4c", 0.1088, 0.4174, 0.5349], ["H", "4c", 0.1476, 0.6968, 0.5967], ["H", "4c", 0.1758, 0.2432, 0.5987], ["H", "4c", 0.2154, 0.979, 0.5278], ["H", "4c", 0.2047, 0.2416, 0.7839], ["H", "4c", 0.206, 0.932, 0.0754], ["H", "4c", 0.2394, 0.8882, 0.7363], ["O", "4c", 0.0732, 0.1488, 0.4192], ["O", "4c", 0.0756, 0.5476, 0.4318], ["O", "4c", 0.1786, 0.9086, 0.4636], ["O", "4c", 0.2301, 0.5703, 0.3837], ["N", "4c", 0.1219, 0.3469, 0.6003], ["Br", "4c", 0.1588, 0.3169, 0.0545]], "relaxed_in": "r²SCAN+rVV10", "starting_structure": "a measured one from the Crystallography Open Database"}, "values": {"band_gap_eV": 4.58, "gap_type": "direct", "valence_top_at": "Γ", "conduction_bottom_at": "Γ", "least_direct_gap_eV": 4.58, "band_gap_with_spin_orbit_eV": 4.58}, "ground_state": {"method": "r²SCAN+rVV10", "program": "dft", "energy_above_hull_meV_per_atom": 221, "band_gap_eV": 3.72, "magnetic_order": "none"}, "notes_on_the_results": {"notes": ["Spin–orbit coupling doesn't change the gap in r²SCAN on this structure, and so is taken not to change HSE06's.", "The remaining notes are on the crystal's structure and ground state.", "Its volume ends 7% smaller than in the measured structure from which it began. The calculation leaves out thermal and zero-point expansion."]}, "run_times": {"this_property": ["HSE06 single point with band energies (64 atoms, 15 k-points, bands at 6 k-points): 50 s on 32 vCPUs (Intel Xeon).", "r²SCAN single point, 2 runs (64 atoms): 10 s (18 k-points) and 33 s (64 k-points) on 16 vCPUs (Intel Xeon).", "r²SCAN single point with band energies, 2 runs (64 atoms, 18 k-points): 43 s (bands at 25 k-points) and 46 s (bands at 50 k-points) on 16 vCPUs (Intel Xeon).", "r²SCAN+SOC single point with band energies (64 atoms, 18 k-points, with a search for the band edges over many further k-points): 3.1 min on 16 vCPUs (Intel Xeon).", "Together these used 1.9 vCPU-hours.", "Of these, the runs added for a study of the band edges with spin–orbit coupling (methods run: r²SCAN, r²SCAN+SOC) used 86 vCPU-minutes.", "A calculation may also rest on runs that weren't added for it."]}}